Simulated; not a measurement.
{"formula": "SrEuAuSb", "space_group": "F-43m", "property": "Mössbauer parameters", "of": {"nucleus": "197Au"}, "method": {"name": "r²SCAN+rVV10", "program": "dft", "known_error": "In our tests on ten salts, and no alloy, its splittings missed the measured ones by 0.4 mm/s on average, and by as much where they were small."}, "notes": ["The parameters are for atoms at rest. They are calculated with harder PAW data than usual. Velocities are for the γ ray of 77.3 keV.", "The hyperfine field rests on the calculated magnetic order, leaves out its orbital and dipolar parts, which can be as large, and isn't given as a value. It has hardly been tested at this nucleus, and may be several times off.", "The line was fitted to shifts from −1.47 to +2.45 mm/s, so one outside that range may be further off.", "The values leave out spin–orbit coupling.", "The remaining notes are on the crystal's structure and ground state.", "r²SCAN can make the volume of a compound of divalent Eu 5% too small.", "r²SCAN puts europium's filled 4f states too high, so the real gap may be much wider than r²SCAN's.", "The ground state's two gaps alone don't show whether spin–orbit coupling has inverted the bands.", "r²SCAN+rVV10 can choose the wrong magnetic order, or give one to a crystal that really has none."], "structure": {"cell": {"a": 7.739}, "sites": [["Sr", "4a", 0, 0, 0], ["Eu", "4b", 0.5, 0.5, 0.5], ["Au", "4c", 0.25, 0.25, 0.25], ["Sb", "4d", 0.75, 0.75, 0.75]], "relaxed_in": "r²SCAN+rVV10", "starting_structure": "a calculated one from the Alexandria database"}, "values": {"sites": {"Au": {"isomer_shift_mm_per_s": null, "quadrupole_splitting_mm_per_s": 0, "contact_hyperfine_field_T": null}}}, "ground_state": {"method": "r²SCAN+rVV10", "program": "dft", "energy_above_hull_meV_per_atom": 41, "magnetic_order": "ferromagnetic"}, "notes_on_the_results": {"notes": ["At Au the isomer shift comes out as +7.64 mm/s.", "At Au the calculation gives a contact hyperfine field of −83.7 T, counted as positive along the crystal's net spin moment.", "By Löwdin's projections, Au's d orbitals hold 9.73 electrons. These counts move charge from anions to cations, so they compare only between sites with like neighbours, and to about 0.03 electron.", "The isomer shift is against a source in Pt, from the density at the nucleus by a straight line that is fitted to the measured shifts of 12 sites. It misses those by nearly a fifth of their range, so the shift isn't given as a value."]}, "run_times": {"this_property": ["r²SCAN+rVV10 single point with electric field gradients (4 atoms, 432 k-points, spin-polarised, 800 eV cutoff): 62 s on 4 vCPUs (Intel Xeon).", "r²SCAN+rVV10 single point (4 atoms, 432 k-points, spin-polarised): 36 s on 4 vCPUs (Intel Xeon).", "Together these used 6.5 vCPU-minutes."]}}